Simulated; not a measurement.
{"formula": "Ag2Br3Cl", "space_group": "Pm", "property": "magnetic ground state among collinear orders", "method": {"name": "r²SCAN+rVV10", "program": "dft", "known_error": "On oxides and halides that come out as metals without a U in our tests, it told rightly whether a magnet has a net moment or is an antiferromagnet in 25 of 44, and gave moments to 32 of 38 that have no magnetic order. Its competing phases and elements may have used any of our builds. Put on one zero, their energies agreed within 0.13 meV per atom in nine of ten, but about one magnetic run in fifty ended in another state."}, "notes": ["The moments are spins alone, and a site's is that within a sphere whose radius is about 0.4 of its atom's shortest bond.", "A label such as Ag1 counts that element's sites, in the structure's order.", "Without a U, r²SCAN+rVV10 can turn an insulating oxide or halide with moments into a metal.", "r²SCAN+rVV10 can give a metal moments that are too large, or that the real one lacks, and can choose the wrong order."], "caution": "Some of these results are doubtful; see the notes after them.", "values": {"magnetic_order": "antiferromagnetic", "kind_of_order_is_decided_in_this_method": true, "net_moment_μB_per_formula_unit": 0.0, "site_moments_μB": {"Ag1": [0.28, -0.28], "Ag2": [0.04, -0.04], "Br1": [0.03, -0.03], "Br2": [0.03, -0.03], "Br3": [0.23, -0.23], "Cl": [0.17, -0.17]}, "list_of_orders": [{"order": "the ground state's order (spins opposed in none of the Ag1–Ag1 pairs at 3.70 Å, all at 6.81 Å and all at 6.98 Å)", "energy_meV_per_magnetic_atom": -19.8}, {"order": "spins opposed in none of the Ag1–Ag1 pairs at 3.70 Å, all at 6.81 Å and none at 6.98 Å", "energy_meV_per_magnetic_atom": -15.7}, {"order": "spins opposed in all of the Ag1–Ag1 pairs at 3.70 Å, all at 6.81 Å and all at 6.98 Å (0.2 μB on Ag)", "energy_meV_per_magnetic_atom": -3.1}, {"order": "parallel spins (0.1 μB on Ag)", "energy_meV_per_magnetic_atom": -1.4}, {"order": "no moments", "energy_meV_per_magnetic_atom": 0}]}, "structure": {"cell": {"a": 6.873, "b": 3.698, "c": 6.961, "beta": 116.49}, "sites": [["Ag", "1a", 0, 0, 0], ["Ag", "1b", 0.4908, 0.5, 0.4954], ["Br", "1a", 0.2324, 0, 0.5074], ["Br", "1a", 0.753, 0, 0.4914], ["Br", "1b", 0.7351, 0.5, 1.0018], ["Cl", "1b", 0.246, 0.5, 0.0053]], "relaxed_in": "r²SCAN+rVV10", "starting_structure": "a calculated one from the Open Quantum Materials Database"}, "ground_state": {"method": "r²SCAN+rVV10", "program": "dft", "energy_above_hull_meV_per_atom": 21}, "notes_on_the_results": {"notes": ["By their coarse meshes of k-points, the list's energies can be several meV off.", "Spins are parallel out to 3.70 Å, and opposed in all of the Ag1–Ag1 pairs at 6.87 Å and in all at 6.96 Å. The spins form alternating (1 0 −1) layers, 5.9 Å apart.", "This is the lowest state found from 14 collinear starts. The list's distances and energies, per magnetic atom, are from rougher runs with fewer k-points, on the structure relaxed from parallel spins. With the two compared states relaxed and with the full k-points, this state lies 21 meV per magnetic atom below the state without moments. The atoms that count as magnetic here are half of the Ag."]}}